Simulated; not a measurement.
{"formula": "RbYIn2Cl6", "space_group": "R3", "property": "band gap", "method": {"name": "HSE06, without phonons or spin–orbit coupling, but for the values that name the coupling", "program": "dft"}, "notes": ["Coordinates of k are in the reciprocal axes of the conventional cell."], "caution": "The crystal's structure or ground state is in some doubt; see the notes after the results.", "structure": {"cell": {"a": 7.978, "c": 17.155}, "sites": [["Rb", "3a", 0, 0, 0], ["Y", "3a", 0, 0, 0.475], ["In", "3a", 0, 0, 0.2441], ["In", "3a", 0, 0, 0.7573], ["Cl", "9b", 0.0243, 0.4171, 0.2176], ["Cl", "9b", 0.078, 0.662, 0.04]], "relaxed_in": "r²SCAN+rVV10", "starting_structure": "a calculated one from the Alexandria database"}, "values": {"band_gap_eV": 4.22, "gap_type": "indirect", "valence_top_at": "zone-boundary point k = (0, 0, 1.5)", "conduction_bottom_at": "zone-boundary point k = (0, 0.5, 1)", "least_direct_gap_eV": 4.36, "least_direct_gap_at": "zone-boundary point k = (0, 0, 1.5)", "band_gap_with_spin_orbit_eV": 4.17}, "ground_state": {"method": "r²SCAN+rVV10", "program": "dft", "energy_above_hull_meV_per_atom": 57, "band_gap_eV": 3.66, "magnetic_order": "none"}, "notes_on_the_results": {"notes": ["The gap with spin–orbit coupling is HSE06's, less the 0.05 eV that the coupling takes from the gap in r²SCAN on this structure.", "The remaining notes are on the crystal's structure and ground state.", "The crystal's relaxation moved far from the starting structure."], "on_the_method": {"known_error": "In our tests on ten ionic halides to which it gave 4 to 6 eV, HSE06 was 1.1 to 2.6 eV narrower than the measured band gap."}}, "run_times": {"this_property": ["HSE06 single point with band energies (10 atoms, 3×3×3 k-mesh, bands at 4 k-points): 17 s on 16 vCPUs (Intel Xeon).", "r²SCAN single point, 2 runs (10 atoms): 9 s (3×3×3 k-mesh) and 15 s (5×5×5 k-mesh) on 4 vCPUs (Intel Xeon).", "r²SCAN single point with band energies, 2 runs (10 atoms, 3×3×3 k-mesh): 23 s (bands at 26 k-points) and 36 s (bands at 48 k-points) on 4 vCPUs (Intel Xeon).", "r²SCAN+SOC single point with band energies (10 atoms, 3×3×3 k-mesh, with a search for the band edges over many further k-points): 11 s on 16 vCPUs (AMD EPYC).", "Together these used 13 vCPU-minutes.", "Of these, the runs added for a study of the band edges with spin–orbit coupling (methods run: r²SCAN, r²SCAN+SOC) used 8.5 vCPU-minutes.", "A calculation may also rest on runs that weren't added for it."]}}